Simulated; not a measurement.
{"formula": "CoCrO4", "space_group": "Cmcm", "property": "dielectric response", "method": {"name": "r²SCAN+U (U = 2.3 eV on Co and 1 eV on Cr) finite displacements for the vibrations and the Born charges, by forces and Berry phases, and HSE06 perturbation theory for the electronic permittivity, at 0 K, in its magnetic order and averaged over that order's domains", "program": "dft", "known_error": "In our tests of this method on magnetic insulators in which HSE06 gave a value, most of them with a U, the electronic permittivity was typically 5% from the measured one (12 crystals, whose mean errors reached 10%), and the static one typically 7% (15, many measured at room temperature, whose mean errors reached 21%)."}, "notes": ["Perturbation theory here doesn't take r²SCAN with spin, so the electronic permittivity is HSE06's, on the same structure.", "The indices and the reflectance, at normal incidence, hold well below the gap and above the vibrations, and the polarisability is by Clausius and Mossotti's relation. A single permittivity is a mean over directions, and the single index and the reflectance follow from the mean electronic permittivity. The principal indices are listed lowest first, and the birefringence is their spread.", "Tensors have x along a and y in the plane of a and b, and a Born tensor is that of the atom at its site's listed position, with a row for each direction of the field. An element's sites are numbered in the structure's order.", "The listed frequencies are harmonic, at Γ and transverse, with each degenerate set given once. Stability away from Γ wasn't calculated.", "The remaining notes are on the crystal's structure and ground state.", "In our tests on oxides, the gap in r²SCAN with a U missed measured ones by 0.5 eV on average, and was about as often too wide as too narrow.", "r²SCAN+U can choose the wrong magnetic order, or give one to a crystal that really has none."], "structure": {"cell": {"a": 5.504, "b": 8.242, "c": 6.291}, "sites": [["Co", "4a", 0, 0, 0], ["Cr", "4c", 0, 0.359, 0.25], ["O", "8f", 0, 0.2455, 0.0418], ["O", "8g", 0.2527, 0.4753, 0.25]], "relaxed_in": "r²SCAN+U (U = 2.3 eV on Co and 1 eV on Cr)", "starting_structure": "a measured one from the Crystallography Open Database"}, "values": {"static_permittivity": 8.4, "electronic_permittivity": 4.6, "ionic_permittivity": 3.79, "refractive_index": 2.15, "principal_refractive_indices": [2.025, 2.173, 2.231], "birefringence": 0.206, "reflectance_below_the_gap": 0.133, "electronic_polarisability_Å3_per_formula_unit": 9.29, "static_permittivity_tensor": [[10.9, 0, 0], [0, 7.88, 0], [0, 0, 6.46]], "electronic_permittivity_tensor": [[4.98, 0, 0], [0, 4.72, 0], [0, 0, 4.1]], "born_charges_e": [{"site": "Co", "mean": 2.51, "tensor": [[2.99, 0, 0], [0, 2.26, -1.18], [0, 0.45, 2.29]]}, {"site": "Cr", "mean": 3.61, "tensor": [[4.2, 0, 0], [0, 3.63, 0], [0, 0, 3.0]]}, {"site": "O1", "mean": -1.2, "tensor": [[-0.42, 0, 0], [0, -1.51, -0.93], [0, -1.18, -1.68]]}, {"site": "O2", "mean": -1.86, "tensor": [[-3.17, -1.32, 0], [-1.46, -1.44, 0], [0, 0, -0.96]]}], "infrared_active_frequencies_cm-1": [146, 174, 188, 229, 249, 280, 323, 382, 398, 411, 421, 789, 823, 954, 964], "permittivity_that_each_adds": [0.05, 0.27, 0.05, 0.6, 1.31, 0.06, 0.21, 0.0, 0.0, 0.08, 0.07, 0.6, 0.2, 0.18, 0.12], "other_optical_frequencies_cm-1": [139, 167, 169, 175, 180, 234, 237, 313, 370, 380, 401, 407, 409, 418, 750, 823, 952, 983], "highest_polar_longitudinal_frequency_cm-1": 1017}, "ground_state": {"method": "r²SCAN+U", "program": "dft", "energy_above_hull_meV_per_atom": 0, "magnetic_order": "antiferromagnetic"}, "notes_on_the_results": {"notes": ["Of the 3.79 that the ions add to the mean permittivity, 1.31 comes from the vibration at 249 cm⁻¹ (kinetic energy 53% Co and 40% O), 0.60 from that at 789 cm⁻¹ (64% O and 36% Cr) and 0.60 from that at 229 cm⁻¹ (82% Co and 13% O). The lowest vibration that adds 0.1 or more is at 174 cm⁻¹ (66% Co, 19% Cr and 15% O), and adds 0.27. The polar vibrations' mean frequency, weighted by what each adds and taken over inverse squares, is 279 cm⁻¹.", "The lowest optical vibration's kinetic energy is 60% O and 40% Cr, and the highest one's 68% O and 32% Cr.", "The structure's symmetry forbids piezoelectricity.", "For comparison, the crystal was relaxed again and calculated wholly in PBEsol, with a U of 3.32 eV on Co and 2.8 eV on Cr. Its volume there is 1.0% smaller. That gives a mean electronic permittivity of 5.97 and a static one of 9.97, with the lowest vibration at 136 cm⁻¹. That relaxation, and any run in PBEsol with phonons or Berry phases, count in this record's times, but not in its values."]}, "run_times": {"this_property": ["r²SCAN+U finite-difference Γ-point phonons with their ground state (24 atoms, 60 k-points, spin-polarised): 54 min on 16 vCPUs (AMD EPYC).", "r²SCAN+U single point with Berry-phase polarisation, 22 runs (24 atoms, 120 k-points, spin-polarised): 92 s to 6.0 min each on 16 vCPUs (AMD EPYC), summing to 91 min.", "HSE06 single point (24 atoms, 16 k-points, spin-polarised): 9.6 min on 16 vCPUs (AMD EPYC).", "HSE06 DFPT permittivity and Born charges with their ground state (24 atoms, 16 k-points, spin-polarised): 30 min on 32 vCPUs (AMD EPYC).", "PBEsol+U single point, 4 runs (24 atoms, spin-polarised): from 8 s (24 k-points, light settings) to 22 s (36 k-points) on 4 vCPUs (AMD EPYC), summing to 60 s.", "PBEsol+U single point (24 atoms, 140 k-points, spin-polarised): 44 s on 16 vCPUs (Intel Xeon).", "PBEsol+U search for the lowest filling of the orbitals, 2 runs (24 atoms, 12 k-points, spin-polarised, light settings): 8 s to 2.0 min each on 4 vCPUs (AMD EPYC).", "PBEsol+U relaxation (24 atoms, 36 k-points, spin-polarised, 6 steps): 13 s on 16 vCPUs (AMD EPYC).", "PBEsol+U single point with band energies, 4 runs (24 atoms, 140 k-points, spin-polarised): from 17 s (bands at 20 k-points) to 23 s (bands at 103 k-points) on 16 vCPUs (AMD EPYC), summing to 79 s.", "PBEsol+U DFPT Γ-point phonons, permittivity and Born charges with their ground state (24 atoms, 60 k-points, 240-point k-mesh for the field's response in a reduced basis, spin-polarised): 44 min on 16 vCPUs (AMD EPYC).", "Together these used 70 vCPU-hours."]}}